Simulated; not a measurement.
{"property": "binding of a point defect to a dislocation", "host": "Si", "host_structure": "diamond-cubic", "dislocation": "Frank partial of interstitial type", "burgers_vector": "1/3⟨111⟩, 3.14 Å long", "line": "⟨110⟩", "fault_plane": "{111}", "form": "5/7 ring, with every atom fourfold (rings as seen along the line)", "defect": "S in place of Si", "series": ["Substitutes for Si, and its vacancy, at the Frank partial of interstitial type in Si, by defect", "S in place of Si at the dislocations of Si, by dislocation", "Substitutional S at the Frank partial of interstitial type in diamond-cubic elements, by host"], "definition": "The defect's energy in the perfect crystal less that at its best place found at the core, each over the same cell without it, so that a positive value means attraction. The defect is defined by the atoms added and removed, and may take any shape. The main value has the Fermi level at the middle of each method's own gap, and on each side the charge that HSE06 makes stable there, among those found. The cores' own bands keep their filling.", "cell": "A periodic cell of 624 atoms, 15.4 Å long along the line, has two straight dislocations of opposite sign, joined by a ribbon of extrinsic stacking fault. Each lies 19 Å from the nearest other, and the cell was strained to cancel its mean stress, except along the line. One dislocation takes the defect.", "method": "Plane-wave PAW DFT in our DFT code, at 0 K, with no vibrations or spin–orbit coupling. Every run has a cutoff of 330 eV (the middle of its fade, and below the program's default for many elements) and Gaussian smearing of 0.01 eV. r²SCAN relaxed the structures, at its own lattice. The values in HSE06 and a dielectric-dependent r²SCAN hybrid (8.5% exact exchange, which is 1/ε∞ in r²SCAN) are single points on those. Each supercell's energy follows our DFT code's search for lower electronic states, magnetic ones included. The reference is a perfect supercell of 576 atoms with the same length along the line. Forces are under 0.02 eV/Å, at the k-point (¼, ¼, ¼). Charged cells have Kumagai and Oba's correction, with r²SCAN's static permittivity (a mean of 11.7), and the two cells are aligned by the potential at the atoms farthest from the cores. A charge counts only where our own test finds its carriers bound to the defect, and not spread through the cell or along a core. A carrier that only a hybrid's own relaxation would trap is missed.", "search": "At the core the learned potential PET-MAD made 66 relaxations, from unlike sites and from random leaps. At each charge of the main search another learned potential relaxed 46 starts. DFT relaxed 14 structures: the lowest of those and some sites picked for their strain or bonding, and at other charges its own lowest. The perfect crystal was searched likewise, with 7 in DFT.", "known_errors": "This kind of calculation missed its small check against measurements. In Si, r²SCAN binds neutral O 44% and neutral B 90% more strongly than measured, and neutral Au 53% more weakly, though measurements average over sites. A weaker check of sites, mostly against images of nitride alloys, passed with 9 of 10: in eight cases in GaN, AlN and diamond (four from one experiment) r²SCAN puts the solute on the observed side of the core, as its size alone would, and in GaN it picks the dislocation that gathers more Al, but not the one that gathers more Mg. Binding energies in other hosts, and the charge levels, are unchecked. In 15 repeats, a cell with 1.8 times the atoms changed r²SCAN's binding by 0.025 eV (3%) on average, and by up to 0.08 eV (20%) for a charged dopant in GaAs. In 5, a longer line changed it by 0.016 eV (1%) on average. In 29 random cases, two searches from different seeds, one twice as wide and neither with exchanges of atoms, gave main values within 0.05 eV in 25. For a vacancy and an interstitial in SiC they differed by 0.6 and 0.7 eV (19 and 66%). In 6 cases the energy at some charge differed by over 0.1 eV, so the other charges and the levels are less sure. On 67 bindings in 14 semiconductors, r²SCAN in VASP differed by 0.024 eV (2%) on average, and at most by 0.18 eV (43%), for Cu in InP. That leaves out five in which VASP ended in another spin state, and those in which it gave no value. In 58 tests of r²SCAN, PBEsol and RPBE on small cells, these settings gave forces within 0.5% of those at 600 eV with the default cores.", "charge": {"at_the_core": 0, "in_the_perfect_crystal": 1}, "binding_energy_eV": {"r²SCAN": 1.52, "HSE06": 1.58, "dielectric-dependent r²SCAN hybrid": 1.57}, "agreement": "All find attraction. They span 0.06 eV, or 4% of their mean size.", "by_charge": {"+2": {"r²SCAN at the core": "3 Si at 2.21–2.27 Å, 0.0 μB, but not stable while the clean core is neutral, so the core itself may hold these carriers", "r²SCAN in the perfect crystal": "4 Si at 2.43 Å, 0.0 μB"}, "+1": {"r²SCAN at the core": "3 Si at 2.20–2.26 Å, 1.0 μB", "r²SCAN in the perfect crystal": "4 Si at 2.44–2.47 Å, 1.0 μB", "binding_eV": {"r²SCAN": 1.49, "HSE06": 1.55}}, "0": {"r²SCAN at the core": "3 Si at 2.20–2.68 Å, 0.0 μB", "r²SCAN in the perfect crystal": "4 Si at 2.46–2.48 Å, 0.0 μB", "binding_eV": {"r²SCAN": 1.71, "HSE06": 1.93}}, "−2": {"r²SCAN at the core": "leaves electrons in a band", "r²SCAN in the perfect crystal": "leaves electrons in a band"}}, "charge_levels": {"about": "Transitions between the charges that count, in eV above the perfect crystal's valence edge, so with no shallow, hydrogen-like ones. HSE06 has only the charges that r²SCAN makes stable in or near its gap, at the core or in the crystal. The core's are given only within the window in which the clean core stays neutral, as judged by the clean array's bands and by opening a bond to trap two carriers.", "r²SCAN": {"crystal's_gap": 0.77, "in_the_perfect_crystal": {"+2/+1": 0.23, "+1/0": 0.58}, "window": [0.16, 0.42], "at_the_core": {"+1/0": 0.36}, "binding_eV_with_the_Fermi_level_at_the_window's_ends": [1.42, 1.55]}, "HSE06": {"crystal's_gap": 1.15, "in_the_perfect_crystal": {"+2/+1": 0.55, "+1/0": 0.92}, "window": [0.19, 0.8], "at_the_core": {"+1/0": 0.54}, "binding_eV_with_the_Fermi_level_at_the_window's_ends": [1.19, 1.8]}}, "by_place": {"about": "r²SCAN's binding at each unlike place that it relaxed, with the charge 0 there and in the perfect crystal. It leaves out 3 where the defect didn't hold that charge or the other dislocation changed, which may be lower.", "columns": ["x from the core's middle (Å)", "y", "the clean site's volume (% over the crystal's)", "nearest atoms", "binding (eV)"], "rows": [[0.4, -0.4, -2.9, "3 Si at 2.20–2.68 Å", 1.71], [1.0, 1.1, -3.9, "3 Si at 2.18–2.25 Å", 1.63], [-2.7, 2.8, 10.2, "3 Si at 2.32–2.38 Å", 1.0]]}, "structures_in_r²SCAN": {"about": "Of the main states. Atoms are given in Å from the guest, with z along the line, and at the core y normal to {111}. The crystal's nearest neighbours are 2.36 Å apart. A Löwdin charge depends on its basis, and suits only a comparison of the two places.", "clean_core": {"period_ang": 3.85, "in_7.70_ang_of_line": {"rings_of_3_4_5_or_7_atoms": {"5": 4, "7": 6}, "atoms_without_their_four_usual_neighbours": {}}, "shortest_and_longest_bonds_ang": {"Si–Si": [2.26, 2.54]}, "least_and_greatest_bond_angle_deg": [86, 133]}, "at_the_core": {"ang_from_the_core's_middle": 0.6, "side": "level with its middle", "clean_site's_Voronoi_volume_percent_over_the_crystal's": -2.9, "clean_site's_neighbours": {"Si": 4}, "electron's_potential_energy_at_the_clean_site_over_the_far_atoms'_eV": 0.02, "nearest_atoms": "3 Si at 2.20–2.68 Å", "ang_off_its_site": 0.75, "host_atoms_that_moved_over_0.3_bonds": 0, "Lowdin_charge_e": -0.21, "moment_added_to_the_cell_muB": 0.0, "atoms": ["S 0.00 0.00 0.00", "Si 0.56 1.34 1.65", "Si 1.56 -1.54 -0.26", "Si -0.26 1.01 -2.47", "Si -2.23 -0.43 -1.91", "Si -2.30 -0.65 2.17", "Si -3.24 0.35 0.11", "Si -0.29 0.04 3.31", "Si 2.16 1.12 -2.30", "Si 2.72 -1.12 1.67", "Si 2.79 1.14 1.60", "Si 2.49 -1.11 -2.34", "Si 3.41 1.89 -0.46", "Si 1.10 -3.82 -0.15", "Si 0.05 3.62 1.68", "Si -0.09 3.42 -2.17", "Si 1.40 -1.60 3.49", "Si -2.19 -2.99 -1.98"]}, "in_the_perfect_crystal": {"nearest_atoms": "4 Si at 2.44–2.47 Å", "ang_off_its_site": 0.01, "host_atoms_that_moved_over_0.3_bonds": 0, "Lowdin_charge_e": -0.08, "moment_added_to_the_cell_muB": 1.0, "guest's_Hirshfeld_moment_muB": 0.06, "charge_correction_eV": 0.07, "atoms": ["S 0.00 0.00 0.00", "Si 0.00 2.44 0.00", "Si -2.31 -0.82 0.00", "Si 1.16 -0.82 -2.01", "Si 1.16 -0.82 2.01", "Si -1.12 3.13 -1.94", "Si 2.25 3.13 0.00", "Si -1.12 3.13 1.95", "Si -2.20 -3.16 0.00", "Si -3.33 0.01 -1.94", "Si -3.33 0.01 1.95", "Si 1.11 -3.16 -1.91", "Si 3.35 0.01 -1.91", "Si -0.02 0.01 -3.86", "Si 1.11 -3.16 1.91", "Si -0.01 0.01 3.86", "Si 3.35 0.01 1.91"]}}, "run_times": ["r²SCAN relaxation of the host alone in the dipole's cell, with a search for lower electronic states, in our DFT code (624 atoms): 403 s on 32 vCPUs (AMD EPYC).", "a search of a defect's sites and shapes, with the learned potential PET-MAD, 2 runs (576 to 624 atoms): 152 to 250 s each on 16 vCPUs (AMD EPYC).", "r²SCAN relaxation of the defect in the dipole's cell, with a search for lower electronic states, in our DFT code, 14 runs (624 atoms): 29 to 130 s each on one H100.", "relaxations with a learned potential, and not DFT, 8 runs (576 to 624 atoms): 3 to 13 s each on one shared H100.", "HSE06 single point of the defect in the dipole's cell, with a search for lower electronic states, in our DFT code, 3 runs (624 atoms): 52 to 54 s each on one H100.", "HSE06 single point of the host alone in the dipole's cell, with a search for lower electronic states, in our DFT code (624 atoms): 51 s on one H200.", "r²SCAN relaxation of carriers that the clean core traps, in the dipole's cell, with a search for lower electronic states, in our DFT code, 2 runs (624 atoms): 420 to 443 s each on 32 vCPUs (AMD EPYC).", "dielectric-dependent r²SCAN hybrid single point of the defect in the dipole's cell, with a search for lower electronic states, in our DFT code (624 atoms): 69 s on one H100.", "dielectric-dependent r²SCAN hybrid single point of the host alone in the dipole's cell, with a search for lower electronic states, in our DFT code (624 atoms): 70 s on one H100.", "r²SCAN relaxation of the host alone in the perfect supercell, with a search for lower electronic states, in our DFT code (576 atoms): 321 s on 32 vCPUs (AMD EPYC).", "r²SCAN relaxation of the defect in the perfect supercell, with a search for lower electronic states, in our DFT code, 7 runs (576 atoms): 27 to 70 s each on one H100.", "HSE06 single point of the defect in the perfect supercell, with a search for lower electronic states, in our DFT code, 3 runs (576 atoms): 45 to 50 s each on one H100.", "HSE06 single point of the host alone in the perfect supercell, with a search for lower electronic states, in our DFT code (576 atoms): 47 s on one H100.", "dielectric-dependent r²SCAN hybrid single point of the defect in the perfect supercell, with a search for lower electronic states, in our DFT code (576 atoms): 61 s on one H100.", "dielectric-dependent r²SCAN hybrid single point of the host alone in the perfect supercell, with a search for lower electronic states, in our DFT code (576 atoms): 56 s on one H200."]}